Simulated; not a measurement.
{"formula": "V3SiC", "space_group": "Cmcm", "property": "vacancy", "of": {"defect": "V vacancy", "site": ["V", "4c", 0, 0.0475, 0.25], "charge": 0}, "method": {"name": "r²SCAN supercell, relaxed in a fixed cell", "program": "dft", "known_error": "In 25 pure metals the vacancy's energy was 0.3 eV from the measured one on average and up to 1.1 eV off; no alloy or metallic compound was checked, and of magnetic compounds only two oxides, whose O vacancies were 0.3 and 0.9 eV too high."}, "notes": ["It is in a supercell of 80 atoms that repeats every 9.9 Å.", "In the compound the chemical potential of V is at most its element's, and wherever it is lower, the vacancy costs less by as much.", "An element's sites are numbered in the order in which the structure lists them."], "caution": "The crystal's structure or ground state is in some doubt; see the notes after the results.", "structure": {"cell": {"a": 3.046, "b": 9.691, "c": 7.759}, "sites": [["V", "4c", 0, 0.0475, 0.25], ["V", "8f", 0, 0.3656, 0.0499], ["Si", "4c", 0, 0.7464, 0.25], ["C", "4a", 0, 0, 0]], "relaxed_in": "r²SCAN", "starting_structure": "a calculated one, made by putting other elements into a structure from the Materials Project or the Crystallography Open Database and relaxing it with the learned potential PET-OMat"}, "values": {"formation_energy_with_its_atom_put_in_its_element_eV": 3.13, "the_same_with_no_atom_moved_eV": 3.52, "element_as": "bcc V (space group Im-3m)", "change_of_net_moment_muB": 0.0}, "ground_state": {"method": "r²SCAN", "program": "dft", "energy_above_hull_meV_per_atom": 26, "magnetic_order": "none"}, "notes_on_the_results": {"notes": ["Of the sites that DFT relaxed, the cheapest is V1.", "Relaxing moves the nearest atoms: 2 C by 0.04 Å inwards.", "A learned potential (PET-OMat) gave DFT its first guesses, and found no other low minimum by pushing the atoms around this vacancy. Also relaxed: V2, 0.02 eV higher (its largest move is Si's 0.22 Å).", "The remaining notes are on the crystal's structure and ground state.", "The crystal lies 26 meV per atom above another structure of this formula, one built by analogy with a form of Ce₃SiC, in space group Pnma."]}, "run_times": {"this_property": ["The learned potential PET-OMat, relaxations of a supercell with a vacancy (79 atoms, 2 defect positions): 44 s on 16 vCPUs (AMD EPYC).", "r²SCAN relaxation in a fixed cell, 2 runs (3×3×3 k-mesh, 4 steps): 5 s (80 atoms) and 6 s (79 atoms) on one H100 GPU.", "r²SCAN relaxation in a fixed cell (79 atoms, 3×3×3 k-mesh, 5 steps): 2.7 min on 4 vCPUs (Intel Xeon 6975P-C).", "r²SCAN single point, 6 runs: from 14 s (10 atoms, 216 k-points) to 18 min (79 atoms, 3×3×3 k-mesh, spin-polarised) on 4 vCPUs, summing to 39 min.", "r²SCAN single point, 2 runs (79 atoms): 92 s (3×3×3 k-mesh, spin-polarised) and 4.5 min (189 k-points) on 16 vCPUs.", "r²SCAN single point, 2 runs (79 atoms): 4 s (3×3×3 k-mesh) and 9 s (189 k-points) on one H100 GPU.", "Together these used 4.6 vCPU-hours and 24 s of an H100.", "Its runs, timed or not, include those on the perfect crystal, but not any shared ones behind its element's energy."]}}